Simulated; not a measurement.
{"formula": "C15H15MnN4O5", "space_group": "P-1", "property": "effective masses", "method": {"name": "r²SCAN+rVV10 without spin–orbit coupling or phonons, as the bare bands' conductivity masses, averaged over each edge's carriers at 300 K", "program": "The DFT code and BoltzTraP2 26.3.1"}, "notes": ["A carrier's mass is the harmonic mean over directions.", "The distance to the next band is the least at one k-point, among the states within 0.1 eV of the edge.", "A density-of-states mass gives the effective density of states at 300 K, and can lie under the conductivity mass where a band isn't parabolic.", "Values are capped at 50 mₑ. A heavier mass is only rough, and the interpolation's noise can make it far too light.", "Coordinates of k are in the reciprocal axes of the conventional cell.", "The remaining notes are on the crystal's structure and ground state.", "In a crystal of molecules, the gap in r²SCAN+rVV10 was typically 35 to 45% narrower than by G₀W₀ in our tests."], "caution": "Some of these results are doubtful; see the notes after them.", "structure": {"cell": {"a": 8.017, "b": 10.202, "c": 10.596, "alpha": 103.88, "beta": 111.47, "gamma": 92.39}, "sites": [["Mn", "2i", 0.2116, 0.1582, 0.2842], ["C", "2i", 0.0226, 0.3866, 0.1692], ["C", "2i", 0.0423, 0.6759, 0.3527], ["C", "2i", 0.1392, 0.5668, 0.4048], ["C", "2i", 0.1475, 0.3315, 0.0918], ["C", "2i", 0.1868, 0.1059, 0.4243], ["C", "2i", 0.1866, 0.9838, 0.1889], ["C", "2i", 0.2122, 0.9142, 0.8337], ["C", "2i", 0.2132, 0.0524, 0.8115], ["C", "2i", 0.2543, 0.5645, 0.5382], ["C", "2i", 0.2966, 0.7269, 0.8991], ["C", "2i", 0.3106, 0.4353, 0.5247], ["C", "2i", 0.3627, 0.8497, 0.8897], ["C", "2i", 0.3922, 0.62, 0.9555], ["C", "2i", 0.44, 0.3846, 0.6378], ["C", "2i", 0.4474, 0.148, 0.3605], ["O", "2i", 0.1593, 0.3851, 0.0023], ["O", "2i", 0.172, 0.0747, 0.5176], ["O", "2i", 0.1794, 0.8692, 0.1383], ["O", "2i", 0.2315, 0.2353, 0.1295], ["O", "2i", 0.4053, 0.8715, 0.5886], ["N", "2i", 0.0603, 0.8337, 0.8078], ["N", "2i", 0.114, 0.7207, 0.8488], ["N", "2i", 0.1309, 0.4427, 0.3183], ["N", "2i", 0.233, 0.3607, 0.3899], ["H", "2i", 0.0429, 0.5335, 0.8739], ["H", "2i", 0.0692, 0.7656, 0.4408], ["H", "2i", 0.085, 0.7045, 0.2749], ["H", "2i", 0.1039, 0.3566, 0.6988], ["H", "2i", 0.0986, 0.0576, 0.7189], ["H", "2i", 0.2098, 0.1277, 0.9031], ["H", "2i", 0.2958, 0.6472, 0.6334], ["H", "2i", 0.3367, 0.0808, 0.7978], ["H", "2i", 0.3387, 0.5185, 0.8823], ["H", "2i", 0.3712, 0.3157, 0.6739], ["H", "2i", 0.3763, 0.6156, 0.0526], ["H", "2i", 0.5032, 0.8865, 0.9182], ["H", "2i", 0.4651, 0.6706, 0.3984], ["H", "2i", 0.4641, 0.3586, 0.023], ["H", "2i", 0.5172, 0.4709, 0.7279]], "relaxed_in": "r²SCAN+rVV10", "starting_structure": "a measured one from the Crystallography Open Database"}, "values": {"electron_mass_mₑ": 11, "electron_masses_by_direction_mₑ": {"at 26° from [110]": 7.8, "at 12° from [1−10]": 8.5, "at 10° from the normal to the ab plane": 28}, "electron_density_of_states_mass_mₑ": 6.7, "effective_density_of_conduction_states_at_300_K_per_cm3": 4.4e+20, "conduction_bottom_at": "zone-boundary point k = (0.5, −0.5, 0)", "distance_to_the_next_conduction_band_eV": 0.0, "hole_mass_mₑ": 45, "hole_masses_by_direction_mₑ": {"at 14° from [101]": 30, "at 18° from [011]": 42, "at 23° from a": "over 50"}, "hole_density_of_states_mass_mₑ": 17, "effective_density_of_valence_states_at_300_K_per_cm3": 1.8e+21, "valence_top_at": "zone-boundary point k = (0.5, 0, 0)", "distance_to_the_next_valence_band_eV": 0.0}, "ground_state": {"method": "r²SCAN+rVV10", "program": "dft", "energy_above_hull_meV_per_atom": 241, "magnetic_order": "none"}, "notes_on_the_results": {"notes": ["Holes, whose edge lies at the zone-boundary point k = (0.5, 0, 0): 29.5 mₑ at 14° from [101], 42.4 at 18° from [011] and 100 at 23° from a, with a harmonic mean of 44.6. Their density-of-states mass, with all bands and valleys, is 17.4 mₑ. At the edge's own wavevector, the next band lies 0.06 eV lower. Among the states within 0.1 eV of the edge, that vertical distance falls to zero.", "A check of the slopes at some points suggests that the interpolation makes the holes about 8% too heavy."], "on_the_method": {"known_error": "We have no test on crystals of molecules or on bands as narrow as its electrons' and holes', whose masses depend strongly on the functional, and whose real carriers often hop as small polarons."}}, "run_times": {"this_property": ["r²SCAN+rVV10 single point with band energies, 4 runs (80 atoms, 18 k-points): from 20 s (bands at 42 k-points) to 61 s (bands at 320 k-points) on 16 vCPUs (AMD EPYC), summing to 2.8 min.", "BoltzTraP2, band interpolation and Boltzmann transport (80 atoms, 10 bands, 202 irreducible k-points): 3 s on 4 vCPUs (AMD EPYC).", "Together these used 45 vCPU-minutes."]}}